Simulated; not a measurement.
{"formula": "Ba3Ga2N4", "space_group": "Pnna", "property": "surface energy and band edges", "of": {"face": "(0 1 1)", "terminations": ["half a plane of Ba, with N at 0.55 Å beneath it as cut", "half a plane of Ba, with GaN at 0.99 Å beneath it as cut"]}, "method": {"name": "r²SCAN on a slab", "program": "dft"}, "notes": ["The cut leaves half of one plane on each side, and a face that ends in a whole plane can have very different values.", "The cut breaks 15.5 Ba–N (2.62 to 3.37 Å) and 4.4 Ga–N (1.97 to 2.00 Å) bonds per nm², for the two new faces together.", "The slab's two sides differ, so its energy and stress are their means, and any pair of numbers is in the order of the terminations.", "The slab is bare and stoichiometric. A learned potential (PET-OMat) chose its cut.", "The remaining notes are on the crystal's structure and ground state.", "The gap in r²SCAN is typically 20 to 30% too narrow, by our tests."], "caution": "Some of these results are doubtful; see the notes after them.", "values": {"mean_surface_energy_J_per_m2": null, "ionisation_energy_eV": null, "electron_affinity_eV": null}, "structure": {"cell": {"a": 6.209, "b": 10.491, "c": 10.063}, "sites": [["Ba", "4c", 0.25, 0, 0.094], ["Ba", "8e", 0.1103, 0.1557, 0.413], ["Ga", "4c", 0.25, 0, 0.7701], ["Ga", "4d", 0.6638, 0.25, 0.25], ["N", "8e", 0.0217, 0.0963, 0.6716], ["N", "8e", 0.1406, 0.647, 0.6282]], "relaxed_in": "r²SCAN", "starting_structure": "a measured one from the Crystallography Open Database", "slab": {"atoms": 108, "thickness_A": 21.8, "surface_cell": {"a": 6.21, "b": 14.54, "gamma": 90.0}}}, "ground_state": {"method": "r²SCAN", "program": "dft", "energy_above_hull_meV_per_atom": 0, "magnetic_order": "none"}, "notes_on_the_results": {"notes": ["As cut, the slab has an electric field inside, from a polar cut or from charge that passes between its sides, and it wasn't relaxed. Another termination of this face needn't have one. Such a field tilts a slab's levels, and makes its energy depend on its thickness. So its figures are unreliable, and none is given as a value."], "on_the_method": {"known_error": "None applies, since it gives no value."}}, "run_times": {"this_property": ["The learned potential PET-OMat, first guess at the structure, which DFT may not use (36 atoms): 10 s on 4 vCPUs (AMD EPYC).", "The learned potential PET-OMat, screening and relaxations of candidate slabs, 5 runs: from 59 s (at most 128 atoms, 1 face) to 6.8 min (at most 128 atoms, 12 faces) on 16 vCPUs, summing to 16 min.", "r²SCAN relaxation in a fixed cell (108 atoms, 4 k-points, cell with vacuum, 6 steps): 6 s on one H100 GPU.", "r²SCAN relaxation in a fixed cell (108 atoms, 4 k-points, cell with vacuum, 7 steps): 96 s on 16 vCPUs (AMD EPYC).", "r²SCAN single point (108 atoms, 9 k-points, cell with vacuum): 5 s on one H100 GPU.", "r²SCAN single point, 4 runs: from 21 s (36 atoms, 24 k-points) to 2.3 min (108 atoms, 4 k-points, cell with vacuum) on 4 vCPUs (Intel Xeon), summing to 4.7 min.", "r²SCAN relaxation in a fixed cell, 4 runs (cell with vacuum): from 35 s (72 atoms, 6 k-points, 6 steps) to 6.6 min (180 atoms, 4 k-points, 8 steps) on 16 vCPUs, summing to 13 min.", "r²SCAN single point, 15 runs: from 24 s (72 atoms, 4 k-points, cell with vacuum) to 13 min (108 atoms, 36 k-points, cell with vacuum) on 16 vCPUs (Intel Xeon), summing to 49 min.", "r²SCAN single point, 2 runs (36 atoms): 36 s (24 k-points) and 36 s (32 k-points) on 4 vCPUs (Intel Xeon).", "r²SCAN single point with band energies, 3 runs (cell with vacuum): from 3.7 min (108 atoms, 8 k-points, bands at 17 k-points) to 10 min (180 atoms, 9 k-points, bands at 14 k-points) on 16 vCPUs (Intel Xeon), summing to 23 min.", "r²SCAN single point with band energies, 2 runs (36 atoms, bands at 1 k-point): 29 s (12 k-points) and 31 s (16 k-points) on 4 vCPUs (Intel Xeon).", "HSE06 single point with band energies (36 atoms, 16 k-points, bands at 1 k-point): 49 s on 32 vCPUs (AMD EPYC).", "HSE06 single point, 3 runs (cell with vacuum): from 3.6 min (72 atoms, 4 k-points) to 9.0 min (108 atoms, 4 k-points) on 16 vCPUs (Intel Xeon), summing to 19 min.", "Together these used 33 vCPU-hours and 11 s of an H100.", "These runs were for 6 cuts of its faces together."]}}